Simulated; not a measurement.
{"material": "Ag(111) on Ta₂Si(101) (CuAl₂ structure)", "family": "metal films on silicides and a germanide", "design": {"metal": "Ag(111)", "substrate": "Ta2Si(101)"}, "interface": "Ag(111) on Ta₂Si(101) (CuAl₂ structure)", "metal_structure": "fcc", "model": "A clean film on a clean face, at 0 K. It is strained to a common cell with at least six of its atoms to a layer, and never to a smaller one or a multiple of that, even where the two lattices match, so it usually meets the face at many different sites. The work of adhesion is the work to part them, or twice the metal's surface energy if that is less. The contact angle follows from it by the Young–Dupré equation.", "method": "r²SCAN+rVV10 with PAW at 450 eV, in the DFT code. The learned potential PET-MAD searched for the face's reconstruction and the film's placing, and DFT relaxed the lowest that it found, with the ceramic's lower half held and the film's outer layers rigid. There is no dipole correction. Each material's crystal and surface energy, and an insulator's band edges, were calculated once beforehand, and aren't among this design's timed runs.", "check_against_measurements": {"summary": "No measurement of wetting was found for these crystals, so the values are unchecked. On insulating oxides and halides, the same method's changes were 0.73 J/m² off, against 0.84 for predicting none.", "properties": {}}, "work_of_adhesion_J_per_m2": 2.48, "work_to_part_J_per_m2": 2.6, "work_to_part_before_sides_relax_J_per_m2": 2.94, "work_to_part_by_PET_MAD_J_per_m2": 2.2, "given_back_as_sides_relax_J_per_m2": {"film": 0.27, "ceramic": 0.07}, "contact_angle_degrees": 0, "metal_surface_energy_J_per_m2": 1.24, "ceramic_surface_energy_mean_of_both_faces_J_per_m2": 3.06, "first_layer_above_highest_ceramic_atom_angstrom": 2.16, "first_layer_to_nearest_ceramic_atom": {"Ag–Ta": {"least_angstrom": 2.67, "mean_angstrom": 2.87, "film_atoms": 7, "film_atoms_near_the_least": 6, "near_means_within_angstrom": 0.35}, "Ag–Si": {"least_angstrom": 2.54, "mean_angstrom": 2.97, "film_atoms": 7, "film_atoms_near_the_least": 4, "near_means_within_angstrom": 0.35}}, "in_the_top_angstrom_of_a_cell_of_the_bare_face": "1 Si and 2 Ta", "area_angstrom2": 48.9, "film_principal_strains": [0.0074, -0.0349], "angle_as_laid_between_film_shortest_in_plane_bond_and_face_shortest_repeat_degrees": 14.5, "k_mesh": [5, 3, 1], "crystals": ["Ta₂Si is indexed in I4/mcm, with a = 6.153 Å, c = 5.041 Å, as DFT relaxed it. It started from the Materials Project's entry mp-2783, which PET-MAD relaxed first."], "structure_relaxed_by_PET_MAD": {"cell_angstrom": [[5.028, 0.0, 0.0], [2.502, 9.734, 0.0], [0.0, 0.0, 30.655]], "elements": ["Ta", "Ta", "Si", "Si", "Ta", "Ta", "Ta", "Ta", "Si", "Si", "Ta", "Ta", "Ta", "Ta", "Si", "Si", "Ta", "Ta", "Ta", "Ta", "Si", "Si", "Ta", "Ta", "Ta", "Ta", "Si", "Si", "Ta", "Ta", "Ta", "Ta", "Si", "Si", "Ta", "Ta", "Ag", "Ag", "Ag", "Ag", "Ag", "Ag", "Ag", "Ag", "Ag", "Ag", "Ag", "Ag", "Ag", "Ag", "Ag", "Ag", "Ag", "Ag", "Ag", "Ag", "Ag", "Ag", "Ag", "Ag", "Ag", "Ag", "Ag", "Ag"], "positions_angstrom": [[4.283, 3.185, 5.583], [3.02, 8.052, 5.583], [1.822, 2.457, 5.5], [5.587, 7.324, 5.5], [3.151, 0.211, 6.112], [1.888, 5.078, 6.112], [0.558, 0.839, 7.254], [4.323, 5.706, 7.254], [5.666, 3.444, 7.668], [4.403, 8.31, 7.668], [3.126, 2.754, 7.96], [6.89, 7.62, 7.96], [3.117, 0.24, 9.278], [1.854, 5.107, 9.278], [4.363, 4.405, 9.57], [3.1, 9.272, 9.57], [0.628, 2.134, 9.935], [4.392, 7.001, 9.935], [3.072, 2.745, 11.18], [6.829, 7.62, 11.176], [4.395, 0.488, 11.571], [3.123, 5.361, 11.552], [5.63, 4.639, 11.889], [4.376, 9.509, 11.905], [0.652, 2.158, 13.149], [4.371, 7.028, 13.155], [3.141, 1.443, 13.48], [1.836, 6.304, 13.443], [3.229, 4.072, 13.837], [6.975, 8.917, 13.881], [5.629, 4.701, 15.118], [4.362, 9.575, 15.115], [2.027, 2.489, 15.536], [5.664, 7.296, 15.535], [4.568, 1.823, 15.627], [3.187, 6.474, 15.612], [6.448, 3.502, 17.904], [8.983, 2.001, 18.249], [6.564, 0.737, 17.918], [6.563, 6.28, 17.981], [9.018, 4.819, 17.85], [11.813, 9.068, 17.07], [9.162, 7.727, 17.995], [8.126, 3.508, 20.412], [5.655, 2.097, 20.429], [8.105, 0.654, 20.446], [8.164, 6.278, 20.342], [10.652, 4.879, 20.354], [8.094, 9.056, 20.299], [10.672, 7.652, 20.383], [9.768, 3.475, 22.802], [7.255, 2.085, 22.802], [4.743, 0.694, 22.802], [9.764, 6.256, 22.802], [7.252, 4.866, 22.802], [9.76, 9.038, 22.802], [7.248, 7.647, 22.802], [6.416, 3.475, 25.154], [8.931, 2.085, 25.154], [6.419, 0.694, 25.154], [6.412, 6.256, 25.154], [8.928, 4.866, 25.154], [11.436, 9.038, 25.154], [8.924, 7.647, 25.154]]}, "structure_relaxed_by_DFT": {"cell_angstrom": [[5.028, 0.0, 0.0], [2.502, 9.734, 0.0], [0.0, 0.0, 30.655]], "elements": ["Ta", "Ta", "Si", "Si", "Ta", "Ta", "Ta", "Ta", "Si", "Si", "Ta", "Ta", "Ta", "Ta", "Si", "Si", "Ta", "Ta", "Ta", "Ta", "Si", "Si", "Ta", "Ta", "Ta", "Ta", "Si", "Si", "Ta", "Ta", "Ta", "Ta", "Si", "Si", "Ta", "Ta", "Ag", "Ag", "Ag", "Ag", "Ag", "Ag", "Ag", "Ag", "Ag", "Ag", "Ag", "Ag", "Ag", "Ag", "Ag", "Ag", "Ag", "Ag", "Ag", "Ag", "Ag", "Ag", "Ag", "Ag", "Ag", "Ag", "Ag", "Ag"], "positions_angstrom": [[4.283, 3.185, 5.583], [3.02, 8.052, 5.583], [1.822, 2.457, 5.5], [5.587, 7.324, 5.5], [3.151, 0.211, 6.112], [1.888, 5.078, 6.112], [0.558, 0.839, 7.254], [4.323, 5.706, 7.254], [5.666, 3.444, 7.668], [4.403, 8.31, 7.668], [3.126, 2.754, 7.96], [6.89, 7.62, 7.96], [3.117, 0.24, 9.278], [1.854, 5.107, 9.278], [4.363, 4.405, 9.57], [3.1, 9.272, 9.57], [0.628, 2.134, 9.935], [4.392, 7.001, 9.935], [3.099, 2.755, 11.195], [6.856, 7.624, 11.192], [4.383, 0.488, 11.565], [3.115, 5.366, 11.558], [5.622, 4.665, 11.867], [4.37, 9.534, 11.868], [0.61, 2.136, 13.152], [4.337, 7.033, 13.176], [3.098, 1.459, 13.491], [1.796, 6.325, 13.473], [3.177, 4.077, 13.832], [6.909, 8.926, 13.857], [5.593, 4.705, 15.116], [4.319, 9.576, 15.086], [1.957, 2.474, 15.518], [5.632, 7.29, 15.571], [4.504, 1.859, 15.618], [3.171, 6.457, 15.602], [6.441, 3.475, 17.832], [9.008, 1.929, 18.231], [6.596, 0.718, 17.84], [6.525, 6.24, 17.894], [8.99, 4.747, 17.774], [11.845, 9.052, 16.962], [9.174, 7.724, 17.922], [8.11, 3.478, 20.319], [5.666, 2.074, 20.354], [8.081, 0.61, 20.376], [8.148, 6.253, 20.222], [10.635, 4.848, 20.259], [8.07, 9.032, 20.194], [10.658, 7.615, 20.297], [9.748, 3.456, 22.674], [7.236, 2.066, 22.674], [4.724, 0.675, 22.674], [9.745, 6.237, 22.674], [7.232, 4.847, 22.674], [9.741, 9.018, 22.674], [7.229, 7.628, 22.674], [6.396, 3.456, 25.026], [8.912, 2.066, 25.026], [6.4, 0.675, 25.026], [6.392, 6.237, 25.026], [8.908, 4.847, 25.026], [11.417, 9.018, 25.026], [8.905, 7.628, 25.026]]}, "work_of_adhesion_is_capped": "The calculated work to part is larger than the metal's own work of cohesion, so the work of adhesion is the latter. The work to part is the interface's, and a margin of under about 0.1 J/m² doesn't settle which would break first.", "run_times": ["search of a film's placings with PET-MAD (64 atoms): 37 s on 16 vCPUs (AMD EPYC).", "r²SCAN+rVV10 relaxation of a slab, 5 runs (28 to 64 atoms): 60 to 484 s each on 16 vCPUs (AMD EPYC, Intel Xeon)."]}